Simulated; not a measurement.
{"formula": "CuCrO2", "space_group": "R-3m", "property": "the elastic constants, and the bulk, shear and Young's moduli, in a hybrid", "method": {"name": "small strains in a hybrid, starting from the crystal as relaxed in B3LYP", "program": "dft", "run_in": "B3LYP", "as_run": ["The DFT code strained the relaxed crystal in B3LYP. Its stresses aren't corrected for its coarse k-mesh, since r²SCAN may not hold this insulator's state."], "by_quantity": ["bulk modulus: B3LYP, Hill's mean"], "in_general": "The crystal is strained slightly along each independent direction, in the hybrid that relaxed it and its own magnetic order. Each cell's atoms are relaxed on a coarse k-mesh, and r²SCAN's change of stress on a fine one corrects for that, except in a magnetic or correlated insulator, or where a strain nearly closes r²SCAN's gap. The moduli are Hill's means at 0 K. The DFT code relaxes the crystal and each strained cell's atoms, and gives the stresses. Our own scripts combine them and fit the constants."}, "caution": "Some of these results are doubtful; see the notes after them.", "values": {"bulk_modulus_in_GPa": 162, "shear_modulus_in_GPa": 63, "Young's_modulus_in_GPa": 168}, "structure": {"cell": {"a": 3.017, "c": 17.16}, "sites": [["Cu", "3a", 0, 0, 0], ["Cr", "3b", 0, 0, 0.5], ["O", "6c", 0, 0, 0.1084]], "relaxed_in": "B3LYP", "starting_structure": "a measured one from the Crystallography Open Database"}, "notes_on_the_results": {"notes": ["The DFT code strained the relaxed crystal in B3LYP. Its stresses aren't corrected for its coarse k-mesh, since r²SCAN may not hold this insulator's state.", "Elastic constants in GPa (atoms relaxed under strains of about 1%, x along a and y in the plane of a and b, averaged over magnetic domains): C₁₁ = 242, C₁₂ = 73.2, C₁₃ = 114, C₃₃ = 454, C₄₄ = 33.3, C₁₄ = −3.5.", "A polycrystal, by Hill's mean: bulk modulus 162 GPa, shear modulus 63.3 GPa, Young's modulus 168 GPa, Poisson's ratio 0.33. The crystal is so anisotropic that the mean is only a rough guide, since Reuss's and Voigt's bounds put the shear modulus between 53.9 and 72.7 GPa."]}, "run_times": {"this_calculation": ["B3LYP relaxation in a fixed cell for the elastic constants, 9 runs (16 atoms, 36 k-points, spin-polarised): from 3.4 min (1 step) to 27 min (7 steps) on 16 vCPUs, summing to 92 min."]}}